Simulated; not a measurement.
{"formula": "Mg4W2O9", "space_group": "C2/c", "property": "relaxed structure and formation energy", "method": {"name": "r²SCAN+U (U = 3 eV on W)", "program": "dft", "known_error": "On oxides and halides with a U in our tests, it missed measured formation enthalpies by 0.03 eV per atom and volumes by 1% on average. Its competing phases and elements may have used any of our builds. Put on one zero, their energies agreed within 0.13 meV per atom in nine of ten, but about one magnetic run in fifty ended in another state."}, "notes": ["DFT took every step of the relaxation. No distortion of lower symmetry was looked for, except any that an order of spins or orbitals brings, so the crystal may be unstable against one.", "The values with spin–orbit coupling rest on a further run, with no atom moved and the spins started along c. All the others leave it out.", "The hull is built from a list of measured and predicted phases of these elements, in the same method. Most of those were relaxed by a learned potential and then loosely by DFT, which in a few left the potential's cell as it was.", "The energies of the metals with a U, and of O₂, F₂ and Cl₂, each have a shift that is fitted to measured formation enthalpies.", "A label such as Mg1 counts that element's sites, in the structure's order.", "The formation energy is relative to hcp Mg, W's fitted energy and O₂'s fitted energy.", "Our list of phases has no other structure of this formula, so none was compared.", "The formation energy isn't corrected for spin–orbit coupling.", "The gap in r²SCAN+U may be too narrow, but a U on Mo or W can also open a gap in a crystal that is really a metal.", "The magnetic orders were compared without spin–orbit coupling, which is strong on W, and can change which is lowest.", "r²SCAN+U can choose the wrong magnetic order, or give one to a crystal that really has none.", "A U can give moments to a compound with one d electron that really has none, as it does the metal SrVO₃, and VO₂, whose ions really pair."], "caution": "Some of these results are doubtful; see the notes after them.", "structure": {"cell": {"a": 8.996, "b": 5.123, "c": 13.932, "beta": 90.87}, "sites": [["Mg", "8f", 0.1694, 0.0043, 0.3109], ["Mg", "8f", 0.1724, 0.0027, 0.5177], ["W", "8f", 0.0031, 0.493, 0.6444], ["O", "4e", 0, 0.2174, 0.25], ["O", "8f", 0.0119, 0.1749, 0.9137], ["O", "8f", 0.1481, 0.3564, 0.751], ["O", "8f", 0.1549, 0.301, 0.4165], ["O", "8f", 0.1741, 0.3466, 0.0857]], "relaxed_in": "r²SCAN+U (U = 3 eV on W)", "before_relaxation": {"source": "a calculated one from the Alexandria database", "space_group": "C2/c", "cell": {"a": 9.12, "b": 5.193, "c": 14.194, "beta": 90.75}, "sites": [["Mg", "8f", 0.1698, 0.0034, 0.312], ["Mg", "8f", 0.1717, 0.0028, 0.5177], ["W", "8f", 0.0023, 0.4945, 0.6451], ["O", "4e", 0, 0.2156, 0.25], ["O", "8f", 0.0123, 0.1732, 0.9144], ["O", "8f", 0.1482, 0.3559, 0.7509], ["O", "8f", 0.1562, 0.3006, 0.4168], ["O", "8f", 0.1745, 0.3462, 0.0855]]}}, "values": {"formation_energy_eV_per_atom": -2.62, "energy_above_hull_meV_per_atom": 64, "band_gap_eV": 1.56, "gap_is_direct": false, "least_direct_gap_eV": 1.66, "density_g_per_cm3": 6.3, "volume_Å3_per_atom": 10.7, "magnetic_order": "ferromagnetic", "kind_of_order_is_decided_in_this_method": false, "net_moment_μB_per_formula_unit": 2.0, "band_gap_with_spin_orbit_eV": 1.56, "dimensions_of_bonding": 3, "is_polar": false, "nearest_neighbours_Å": {"W–O": 1.82, "Mg–O": 2.0}, "neighbours": {"Mg1 and Mg2": "6 O at 2.00 to 2.23 Å [MgO₆ octahedron, uneven bonds, angles 79 to 104°]", "W": "6 O at 1.82 to 2.13 Å [WO₆ octahedron, uneven bonds, angles 75 to 104°]", "O1 and O3": "2 Mg at 2.00 to 2.05 Å and 2 W at 2.08 to 2.13 Å", "O2, O4 and O5": "1 W at 1.82 to 1.95 Å and 3 Mg at 2.02 to 2.23 Å"}, "shortest_distances_of_other_pairs_Å": {"Mg–Mg": 2.88, "W–W": 2.94, "Mg–W": 3.0}, "lowest_mixture_of_other_formulas": [{"formula": "MgWO4", "space_group": "P2/c", "share_of_atoms": 0.667, "formation_energy_eV_per_atom": -2.603, "structure_is_from": "the Materials Project"}, {"formula": "MgO", "space_group": "Fm-3m", "share_of_atoms": 0.311, "formation_energy_eV_per_atom": -3.047, "structure_is_from": "the Materials Project"}, {"formula": "W", "share_of_atoms": 0.022}], "energy_above_that_mixture_meV_per_atom": 64}, "notes_on_the_results": {"notes": ["Through its 6 O, Mg1 shares a face with 1 Mg, edges with 3 W, and corners with 6 Mg (Mg–O–Mg 115 to 130°) and 3 W. Through its 6 O, Mg2 shares a face with 1 Mg, edges with 3 Mg, and corners with 3 Mg (Mg–O–Mg 127 to 130°) and 6 W. Through its 6 O, W shares a face with 1 W, edges with 3 Mg, and corners with 9 Mg.", "Started from a learned potential's guess instead, DFT ends with 6 of the 30 atoms over 0.15 Å from the places that are given, by up to 0.16 Å for O, in a cell that is strained by up to 3%, and with other spins. That is 668 meV higher for all 30 atoms together, or 22 meV per atom.", "The lowest calculated mixture of competing phases rests on the fitted energy of W, with which that metal's compounds are usually off by 0.1 eV for each of its atoms, and seldom by over 0.3. Alloys and other metal-rich compounds of W are left out in r²SCAN+U, and one of them might lower the mixture.", "The magnetic order is undecided, since the lowest states are too close to rank with confidence.", "The gap depends on the order: in r²SCAN+U and on the same k-points, another state, with opposed spins and no net moment, has a gap that is 0.08 eV wider.", "Occupations of the d shells' natural orbitals, out of 1 for each spin, with U = 3 eV on W: W, majority 0.98, 0.38, 0.35, 0.30, 0.29 and minority 0.36, 0.35, 0.26 × 2, 0.21.", "The electrons with a U may settle in several states, and this is the lowest that a search found in this cell.", "The band gap is indirect, from a point near k = (0.44, 0, 0.04) to a point near k = (1, 0.31, 0). Both edges of the gap belong to the majority spin. The least direct gap within one spin lies at a point near k = (0.04, 0.62, 0). Here k is in the reciprocal axes of the conventional cell.", "A U works against bonds between atoms of Mo or W, and favours moments in their place. In our tests the U stretched the Mo–Mo pairs of four halides 0.6 to 0.7 Å beyond their measured lengths, which r²SCAN alone missed by 0.2 to 0.3. It stretched two other crystals' by 0.2, and left several as they were. In this crystal, atoms of Mo or W have moments, and their polyhedra share edges or faces. Not all such neighbours really bond. But if these do, their moments, their couplings and the gap may be false, and a form with shorter bonds may be more stable. An oxide may also seem much more stable than it is: of 36 with such moments, the U lowered the energy above the hull in 28, and by over 100 meV per atom in 11."]}, "run_times": {"relaxation_and_ground_state": ["The learned potential PET-MAD, first guess at the structure, which DFT may not use (30 atoms): 12 s on 4 vCPUs (Intel Xeon).", "r²SCAN+U single point, 18 runs (spin-polarised): from 10 s (30 atoms, 30 k-points) to 19 s (60 atoms, 18 k-points, light settings) on 16 vCPUs, summing to 4.0 min.", "r²SCAN+U single point, 3 runs (30 atoms, light settings): from 13 s (30 k-points) to 18 s (24 k-points, spin-polarised) on 4 vCPUs (AMD EPYC), summing to 49 s.", "r²SCAN+U search for the lowest filling of the orbitals, 3 runs (30 atoms, 9 k-points, spin-polarised, light settings): 17 s to 3.6 min each on 4 vCPUs (AMD EPYC), summing to 6.7 min.", "r²SCAN+U relaxation, 8 runs: from 14 s (30 atoms, 120 k-points, 2 steps) to 3.1 min (30 atoms, 144 k-points, spin-polarised, 8 steps) on 16 vCPUs, summing to 7.0 min.", "r²SCAN+U single point with band energies, 4 runs (30 atoms, spin-polarised): from 11 s (24 k-points, bands at 20 k-points) to 37 s (144 k-points, bands at 78 k-points) on 16 vCPUs, summing to 1.9 min.", "r²SCAN+U+SOC single point with band energies (30 atoms, 24 k-points, bands at 20 k-points): 2.1 min on 16 vCPUs (AMD EPYC).", "Together these used 4.5 vCPU-hours."]}}